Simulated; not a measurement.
{"formula": "Ga3AlO6", "space_group": "R-3", "property": "point defect", "of": {"defect": "Ga on Al's site"}, "method": {"name": "DD-RSH-CAM supercell at one k-point, with the atoms relaxed from where r²SCAN left them after a search in PBEsol, and corrected for its size, with r²SCAN's changes of energy in a larger supercell of 220 atoms", "program": "VASP 6.6.1, with our DFT code for the band gap and the permittivities, and pydefect 0.10.1 for the correction", "known_error": "This sort of defect wasn't checked systematically, but donors' levels deeper than 0.1 eV were 0.4 eV from measured ones on average, and anion vacancies' 0.2 eV; those tests had no larger supercell and no relaxation in the hybrid."}, "notes": ["Charges from +2 to −2 were calculated, in a supercell of 80 atoms whose images lie 9.9 Å apart. There, at one mean-value k-point, away from Γ, VASP relaxed 25 defect structures with PBEsol, and then, with r²SCAN, the best at each charge that the defect held. A relaxation stops, often at its first step in the second functional, once it is predicted to gain under 4 meV more in the first or 8 meV in the second, and that gain is counted. One that runs out of steps may have up to 50 meV left. The size correction (after Kumagai and Oba) uses a static permittivity of 11.5 to 16.3 by axis.", "An electron that might trap itself beside it wasn't sought. This Ga has no valence electron left to give once the defect's charge is 0, so at +2 the further holes are on the host's atoms. Only the nearest neighbours are listed, so longer bonds may be left out.", "In our tests on nine oxides of Zn, Cd or main-group metals, DD-RSH-CAM's gap was always wider than the measured one, by 0.7 eV on average. So this gap may be too wide, and levels may lie nearer one edge or both than is given.", "The remaining notes are on the crystal's structure and ground state.", "The gap in r²SCAN is typically 20 to 30% too narrow, by our tests."], "caution": "Some of these results are doubtful; see the notes after them.", "values": {"host_band_gap_eV": 6.76, "stable_charges": null, "transition_levels": [{"charges": "+2/+1", "above_valence_band_eV": null, "below_conduction_band_eV": null}, {"charges": "+1/0", "above_valence_band_eV": null, "below_conduction_band_eV": null}]}, "structure": {"cell": {"a": 4.929, "c": 26.675}, "sites": [["Ga", "6c", 0, 0, 0.0737], ["Ga", "6c", 0, 0, 0.1784], ["Ga", "6c", 0, 0, 0.3213], ["Al", "6c", 0, 0, 0.4258], ["O", "18f", 0.001, 0.2994, 0.3759], ["O", "18f", 0.0109, 0.6955, 0.1246]], "relaxed_in": "r²SCAN", "starting_structure": "an ordered model of a disordered alloy, made by putting other elements into a structure from the Materials Project or the Crystallography Open Database and relaxing it with the learned potential PET-OMat"}, "ground_state": {"method": "r²SCAN", "program": "our DFT code", "energy_above_hull_meV_per_atom": 21, "magnetic_order": "none"}, "notes_on_the_results": {"notes": ["VASP then relaxed the perfect cell and three of the defect's structures in DD-RSH-CAM, on the same lattice. The perfect cell's atoms moved by up to 0.01 Å, which gained 0.02 eV, and the defect's structures were given the same moves beforehand. The valence-band top is the perfect cell's highest level, moved by r²SCAN's step from its k-point to the true top. The gap of 6.76 eV is DD-RSH-CAM's by our DFT code on r²SCAN's structure, plus the 0.03 eV by which relaxing widened it at the cell's k-point. DD-RSH-CAM's share of exact exchange falls from 100% at short range to 27% at long range, which is the inverse of the crystal's electronic permittivity, and is half way between at 0.3 Å.", "The study in r²SCAN has these doubts. A hole traps itself beside it by 0.58 eV, and in the perfect crystal by 0.72 eV, so the defect hardly binds it, and the energy and levels at a charge of +1 aren't counted. The hybrid started only from its structures, so a level beside a charge of +1 isn't settled here either.", "With r²SCAN, VASP also relaxed the states that are stable or nearly so in a larger supercell, of 220 atoms whose images lie 13.0 Å apart, and corrected them likewise. That changed their energies by +0.06 eV at +2, +0.02 eV at +1 and 0.00 eV at 0. DD-RSH-CAM wasn't run in that cell, and its energies at those charges are given the same changes.", "As the Fermi level rises through the gap, the defect's charge seems to go from +2 to +1, then 0. (+2/+1) isn't settled, and came out 1.16 eV above the valence-band top and 5.60 eV below the conduction-band bottom. (+1/0) isn't settled, and came out 1.37 eV above the valence-band top and 5.39 eV below the conduction-band bottom. No negative state was found to be stable in the gap.", "Counting from the valence-band top, the study from r²SCAN's energies, in HSE06's gap of 5.3 eV, has (+1/0) at 0.58 eV. That puts (+1/0) 4.70 eV below HSE06's conduction-band bottom. That study's energy at a charge of +1 isn't plain r²SCAN's, whose self-interaction tends to spread a carrier. The trapped hole's energy is taken from its orbital, as calculated in the same structure without that carrier. Not all of that study's levels are settled.", "At a charge of 0, it has 6 O at 1.91 to 2.06 Å, where Al had 6 O at 1.88 to 1.99 Å. At a charge of +1, with one unpaired electron and 81% of the atoms' spin on one O, it has 6 O at 1.90 to 2.04 Å, where Al had 6 O at 1.88 to 1.99 Å. At a charge of +2, it has 6 O at 1.81 to 2.17 Å, where Al had 6 O at 1.88 to 1.99 Å, and lies 0.3 Å off the site, and one O atom has moved 0.9 Å off its site, and two O have formed a bond of 1.47 Å.", "The defect's own relaxation in DD-RSH-CAM gained 0.09 eV at +2, 0.06 eV at +1 and 0.01 eV at 0. With self-interaction taken out, the study in r²SCAN traps a hole 0.58 eV from the valence-band top, at a charge of +1. Methods can differ by half an eV or more on such a carrier, even on one structure.", "The following capture's numbers are only for information, and aren't settled, since its level isn't. At a charge of +1 the defect can capture an electron from the conduction-band bottom, which frees 5.39 eV. The atoms then move, by 2.9 amu^½ Å in mass-weighted distance, and give 1.69 eV to phonons, so the emission peaks at 3.71 eV. Of that relaxation, 0.41 eV is the correction for the cell's size, mostly for the ions' polarisation beyond it. The motion and its forces are only those within the cell. By the forces that set off that motion, the phonons' mean energy is 53 meV, and so the Huang–Rhys factor is 32. That makes the band 0.70 eV wide at half its height in the cold, and 0.80 eV at 300 K. The two states' parabolas cross 2.0 eV up, which is the classical barrier to capture without light. Any error in DD-RSH-CAM's gap passes into these energies."]}, "run_times": {"this_property": ["Our DFT code, r²SCAN DFPT permittivity and Born charges with their ground state (20 atoms, 50 k-points, further k-points of its own for the field's response): 14 s on 16 vCPUs (AMD EPYC).", "Our DFT code, RPA@r²SCAN dielectric matrix at one q-point with its ground state (20 atoms, 4 k-points, 780 empty bands, 150 eV screening cutoff): 12 s on 16 vCPUs (AMD EPYC).", "Our DFT code, DD-RSH-CAM single point (20 atoms, 32 k-points): 28 s on 16 vCPUs (AMD EPYC).", "Our DFT code, DD-RSH-CAM's screened stand-in single point with band energies (20 atoms, 32 k-points, bands at 2 k-points): 45 s on 16 vCPUs (AMD EPYC).", "Our DFT code, r²SCAN single point (20 atoms, 50 k-points): 4 s on 4 vCPUs (AMD EPYC).", "Our DFT code, HSE06 single point with band energies (20 atoms, 32 k-points, bands at 2 k-points): 32 s on 16 vCPUs (AMD EPYC).", "Our DFT code, r²SCAN single point with band energies (20 atoms, 108 k-points, bands at 4 k-points): 10 s on 4 vCPUs (AMD EPYC).", "Our DFT code, r²SCAN DFPT Γ-point phonons, permittivity and Born charges with their ground state (20 atoms, 50 k-points, further k-points of its own for the field's response): 22 s on 16 vCPUs (AMD EPYC).", "pydefect, finite-size charge corrections, 33 runs: 2 to 4 s each on 4 vCPUs, summing to 74 s.", "Its runs, timed or not, include those on the perfect crystal, and the semilocal search for the defect's structures."]}}